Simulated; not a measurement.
{"formula": "Li3CaReN3", "space_group": "R-3", "property": "effective masses", "method": {"name": "r²SCAN without spin–orbit coupling or phonons, as the bare bands' conductivity masses, averaged over each edge's carriers at 300 K", "program": "The DFT code and BoltzTraP2 26.3.1", "known_error": "In our tests against HSE06 with spin–orbit coupling, r²SCAN's mean masses were 8% off for the electrons of 12 semiconductors and 13% off for the holes of nine, which were mostly too light."}, "notes": ["A carrier's mass is the harmonic mean over directions.", "The distance to the next band is the least at one k-point, among the states within 0.1 eV of the edge.", "Spin–orbit coupling on its heavy atoms can change the masses markedly.", "Coordinates of k are in the reciprocal axes of the conventional cell.", "The remaining notes are on the crystal's structure and ground state.", "The gap in r²SCAN is typically 20 to 30% too narrow, by our tests."], "structure": {"cell": {"a": 5.79, "c": 19.13}, "sites": [["Li", "18f", 0.025, 0.3961, 0.3692], ["Ca", "6c", 0, 0, 0.1611], ["Re", "6c", 0, 0, 0.4395], ["N", "18f", 0.005, 0.3132, 0.5904]], "relaxed_in": "r²SCAN", "starting_structure": "a calculated one from the Open Quantum Materials Database"}, "values": {"electron_mass_mₑ": 1.0, "electron_masses_by_direction_mₑ": {"in the ab plane": 0.96, "along c": 1.1}, "electron_density_of_states_mass_mₑ": 3.2, "effective_density_of_conduction_states_at_300_K_per_cm3": 1.4e+20, "conduction_bottom_at": "near k = (0.36, 0.27, 0.34)", "distance_to_the_next_conduction_band_eV": 0.1, "hole_mass_mₑ": 1.5, "hole_masses_by_direction_mₑ": {"in the ab plane": 1.4, "along c": 1.7}, "hole_density_of_states_mass_mₑ": 4.1, "effective_density_of_valence_states_at_300_K_per_cm3": 2.1e+20, "valence_top_at": "zone-boundary point k = (0, 0.5, 1)", "distance_to_the_next_valence_band_eV": 0.2}, "ground_state": {"method": "r²SCAN", "program": "dft", "energy_above_hull_meV_per_atom": 0, "magnetic_order": "none"}, "run_times": {"this_property": ["r²SCAN single point with band energies, 2 runs (16 atoms, 4×4×4 k-mesh): 7 s (bands at 1 k-point) and 15 s (bands at 56 k-points) on 4 vCPUs (Intel Xeon).", "r²SCAN single point with band energies, 4 runs (16 atoms, 4×4×4 k-mesh): from 5 s (bands at 267 k-points) to 11 s (bands at 320 k-points) on 16 vCPUs, summing to 35 s.", "BoltzTraP2, band interpolation and Boltzmann transport (16 atoms, 5 bands, 572 irreducible k-points): 7 s on 4 vCPUs (Intel Xeon).", "Together these used 11 vCPU-minutes."]}}